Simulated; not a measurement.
{"formula": "BaIr12B6", "space_group": "R-3m", "property": "electric field gradients and quadrupole couplings", "method": {"name": "r²SCAN", "program": "dft", "known_error": "These runs use's own PAW data, which differ from the ground state's."}, "notes": ["The gradients are for atoms at rest. Vzz is the tensor's principal value of largest size. A coupling is the size of eQVzz/h, for the isotope's tabulated quadrupole moment Q (Stone, IAEA, INDC(NDS)-0833, 2021). A site's number counts its element's sites in the structure's order.", "Spin–orbit coupling is left out, which can move the gradients at and beside Ir. In our tests it moved some heavy elements' by next to nothing, and Bi's in Bi₂Se₃ by over half."], "caution": "Some of these results are doubtful; see the notes after them.", "structure": {"cell": {"a": 10.247, "c": 8.247}, "sites": [["Ba", "3a", 0, 0, 0], ["Ir", "18g", 0.3647, 0, 0.5], ["Ir", "18h", 0.0887, 0.9113, 0.3631], ["B", "18h", 0.1444, 0.8556, 0.6284]], "relaxed_in": "r²SCAN", "starting_structure": "a calculated one from the Alexandria database"}, "values": {"sites": {"Ba": {"Vzz_1e21_V_per_m2": -5.41, "asymmetry": 0.0, "isotope": "137Ba", "quadrupole_coupling_size_MHz": 30.9, "highest_NQR_line_MHz": 15.4}, "Ir1": {"Vzz_1e21_V_per_m2": 13.5, "asymmetry": 0.97, "isotope": "191Ir", "quadrupole_coupling_size_MHz": 267, "highest_NQR_line_MHz": 153}, "Ir2": {"Vzz_1e21_V_per_m2": 10.5, "asymmetry": 0.54, "Vzz_axis": "at 85° to its shortest bond (to B)", "isotope": "191Ir", "quadrupole_coupling_size_MHz": 208, "highest_NQR_line_MHz": 109}, "B": {"Vzz_1e21_V_per_m2": -0.46, "asymmetry": 0.87, "isotope": "11B", "quadrupole_coupling_size_MHz": 0.455, "highest_NQR_line_MHz": 0.255}}}, "ground_state": {"method": "r²SCAN", "program": "dft", "energy_above_hull_meV_per_atom": 31, "magnetic_order": "none"}, "notes_on_the_results": {"notes": ["By Löwdin's projections in the DFT code, Ir1's d orbitals hold 7.82 electrons, and dxy + dx²−y² − (dxz + dyz)/2 − dz² is −0.16, with z along the axis of Vzz; Ir2's d orbitals hold 7.84 electrons, and dxy + dx²−y² − (dxz + dyz)/2 − dz² is −0.03, with z along the axis of Vzz. These counts move charge from anions to cations, so they compare only between sites with like neighbours, and to about 0.03 electron. A positive imbalance makes Vzz more positive, but uneven p orbitals, which aren't counted, often outweigh it.", "The gradient at Ir1 and Ir2 is less sure than the known error says.", "At Ba and B, a coarser mesh of k-points may change the gradient by up to a quarter, or by 0.04 × 10²¹ V/m² where it is small.", "Where the asymmetry is near 1, Vzz's sign and axis say little."]}, "run_times": {"this_property": ["r²SCAN single point with electric field gradients (19 atoms, 800 k-points): 2.6 min on 4 vCPUs (Intel Xeon).", "r²SCAN single point with electric field gradients on a coarser k-mesh as a check (19 atoms, 350 k-points): 68 s on 4 vCPUs (Intel Xeon).", "r²SCAN single point (19 atoms, 350 k-points): 13 s on 16 vCPUs (AMD EPYC).", "Together these used 19 vCPU-minutes."]}}